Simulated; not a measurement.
{"material": "amorphous SiO₂/largely crystalline HfO₂ with an oxide layer of 75% Sc and 25% Ba", "family": "dipole layers between amorphous silica and largely crystalline hafnia", "design": {"dopant": "Ba", "codopant": "Sc", "share": 75}, "added_cations_1e14_per_cm2": {"Ba": 1.81, "Sc": 5.44}, "method": "Learned potentials made this structure. NEP89 quenched the two films, and PET-MAD relaxed them, and then, with every mass set to 25 u, melted the middle of the stack at 5000 K, held it at 3200 K for 4.5 ps, cooled it to 1400 K in 9 ps and then to 100 K, and relaxed it. r²SCAN at 500 eV (PAW, Γ point, dipole correction) then relaxed it for up to 12 steps, towards 0.12 eV/Å. Atoms tagged 0 stayed where the potentials put them, and those tagged 2 moved as one body. The undoped stacks' and crystalline oxides' values were calculated beforehand in the DFT code, with the same PAW files. A threshold shift is the vacuum step of a blank, which is the same stack with a layer of HfO₂, less this stack's.", "check_against_measurements": "This method missed its check: for six elements, differences between mean shifts were 0.32 V off, where 0.25 was allowed and predicting no change gives 0.44. That supports a large change's direction, and not its size. The other quantities are unchecked. No measured shift was compared for Ba. Measured with Sc alone, in other stacks: −0.05 V for a whole film of its oxide, with fixed charge taken out (Adachi et al., ECS Transactions 11(4), 157, 2007).", "limits": "There is no silicon channel, gate metal or fixed charge, and the layer was put at the interface by hand. The potentials have no explicit long-range electrostatics. PET-MAD's energies favour large dipoles more than r²SCAN's do, so it probably exaggerates differences between layers. The slab's free faces can set its gap. The melt's height is fixed by an assumed volume for each oxide, which the added thickness mostly repeats.", "note": "This is one small glass. Its step scatters from glass to glass by 0.6 to 1.2 V, depending on the layer, so only the mean of many is a prediction. A state's shares are as the DFT code divides it among the atoms, and another division would give other shares.", "zero_of_the_shifts": "The blank only adds HfO₂ to HfO₂, which should shift nothing, yet its vacuum step lies 0.26 ± 0.05 V from that of the stack with no layer, for an unknown cause. So the zero of these shifts is unsure by about that much, and those from the blank were mostly more negative than the measured ones.", "threshold_shift_of_all_cells_V": {"mean": -0.555, "standard_error": 0.081, "cells": 128, "mean_from_the_stack_with_no_layer": -0.291}, "r2SCAN": {"vacuum_step_hafnia_less_silica_eV": -2.367, "slab_gap_eV": 3.116, "highest_filled_state_shares": {"O": 0.95, "Si": 0.04, "Hf": 0.0, "Ba": 0.01, "Sc": 0.0}, "lowest_empty_state_shares": {"O": 0.43, "Si": 0.0, "Hf": 0.56, "Ba": 0.0, "Sc": 0.01}, "threshold_shift_V": 1.091, "largest_force_left_eV_per_angstrom": 0.11, "dopants": {"Ba": {"effective_coordination_number": 5.51, "oxygen_bond_angstrom": 2.729, "share_of_its_oxygens_on_Si": 0.54, "share_of_its_oxygens_on_Hf": 0.54}, "Sc": {"effective_coordination_number": 5.2, "oxygen_bond_angstrom": 2.107, "share_of_its_oxygens_on_Si": 0.27, "share_of_its_oxygens_on_Hf": 0.77}}, "Si_O_Si_bridges": 43, "oxygens_on_one_Si": 10, "O_O_bonds": 0}, "structure_from_the_learned_potentials": {"cell_angstrom": [10.5, 10.5, 29.0], "elements": "O O O O O O Si O Si Si Si O O O O O Si Si Si O O O O O O Si Si Si O O O Si O O O O Si O O O O Si O O O O Si Si O O Si Si O O Si O O O O O Si Si Si Si O O O Si O O O Si O O Hf O O Hf Hf Hf O O O Hf O O O O Hf O O O Hf O O Hf O O O O Hf O Hf O O Hf O O O O O O Hf Hf Hf O Hf Hf O O O Hf Hf O Hf O O O Hf O Hf O O O O O O O O Hf Hf O O Hf Ba Sc O Sc O Sc Sc O O O Ba Sc O O Sc O O O O", "tags": "0100011001001011101011011001110111101000011011110111000011000001101010102222111211211221221221212221112212222111221111111222111212112121212222111111111111111111111", "positions_angstrom": [[2.609, 7.785, 8.439], [3.564, 4.634, 11.802], [5.663, 5.964, 8.656], [4.306, 8.141, 6.491], [8.296, 1.01, 6.328], [5.852, 5.976, 11.767], [8.228, 0.371, 11.253], [8.242, 5.737, 7.651], [5.286, 4.387, 8.59], [8.702, 3.308, 11.437], [10.488, 8.053, 6.605], [6.395, 3.799, 7.581], [1.866, 2.777, 12.782], [2.153, 3.563, 5.871], [5.326, 3.826, 10.099], [1.338, 9.819, 9.435], [2.026, 4.187, 12.062], [8.825, 5.439, 6.165], [1.304, 8.219, 9.256], [3.838, 4.085, 7.928], [4.817, 0.579, 10.661], [1.558, 5.265, 13.259], [0.274, 1.742, 6.161], [7.187, 10.137, 10.231], [7.243, 8.705, 14.61], [6.728, 1.001, 6.658], [0.624, 3.317, 6.405], [2.751, 6.161, 14.0], [7.68, 6.95, 9.966], [9.798, 0.223, 10.876], [6.477, 1.127, 8.286], [5.84, 0.155, 9.452], [9.398, 3.481, 12.833], [5.494, 9.574, 12.762], [3.987, 1.11, 13.15], [6.797, 8.0, 7.675], [0.583, 3.33, 9.553], [1.538, 8.068, 6.087], [9.853, 0.628, 8.355], [2.889, 5.972, 6.416], [6.051, 10.086, 6.234], [1.974, 8.241, 12.175], [1.23, 1.844, 9.748], [4.785, 4.361, 5.511], [0.654, 8.482, 13.054], [1.334, 4.334, 10.59], [4.281, 10.426, 12.063], [0.31, 0.52, 9.639], [9.567, 6.902, 5.867], [9.566, 3.19, 10.047], [6.792, 9.931, 13.709], [7.478, 6.169, 11.382], [9.976, 4.324, 5.835], [4.895, 9.647, 8.556], [7.15, 6.618, 8.468], [6.222, 2.207, 5.674], [3.119, 7.234, 12.817], [1.442, 7.616, 10.742], [7.487, 4.775, 5.402], [0.604, 3.731, 7.959], [3.409, 4.463, 6.394], [5.507, 8.925, 7.237], [6.265, 3.812, 5.96], [5.143, 4.494, 11.573], [2.887, 9.61, 11.925], [0.049, 7.833, 8.257], [7.811, 4.619, 11.088], [2.859, 7.511, 6.856], [8.198, 6.872, 12.626], [9.984, 9.557, 6.256], [8.114, 10.117, 12.718], [9.77, 0.587, 6.748], [8.776, 3.601, 21.584], [1.783, 8.852, 21.591], [7.026, 10.266, 22.069], [3.526, 1.206, 23.598], [6.002, 3.369, 15.803], [1.654, 5.91, 19.16], [1.546, 2.702, 19.343], [5.278, 2.353, 23.172], [9.29, 6.752, 15.324], [5.276, 3.816, 18.32], [3.532, 8.897, 23.549], [1.614, 9.085, 19.494], [2.928, 7.547, 19.032], [1.779, 6.13, 21.781], [7.029, 6.457, 23.594], [7.025, 10.24, 19.957], [7.028, 5.016, 22.068], [1.779, 3.602, 21.587], [0.195, 4.709, 19.926], [5.281, 3.599, 21.585], [3.528, 10.265, 22.073], [8.872, 6.34, 18.248], [8.778, 8.85, 21.588], [5.247, 2.364, 14.218], [0.03, 6.457, 23.596], [5.277, 0.879, 21.784], [7.028, 1.207, 23.594], [1.096, 6.379, 17.331], [7.197, 2.383, 17.18], [2.197, 4.033, 18.022], [8.777, 2.354, 23.169], [3.53, 3.648, 23.543], [10.036, 2.277, 19.329], [1.78, 7.601, 23.174], [1.779, 0.88, 21.783], [0.028, 1.208, 23.596], [3.53, 6.455, 23.594], [9.916, 9.241, 15.624], [0.445, 1.75, 15.207], [8.439, 3.802, 17.269], [0.028, 10.267, 22.072], [3.529, 5.016, 22.068], [9.997, 7.598, 16.976], [8.898, 9.003, 18.369], [5.258, 2.417, 19.724], [0.376, 0.254, 16.44], [7.04, 5.113, 19.958], [1.16, 8.978, 17.524], [6.292, 7.652, 19.225], [5.279, 7.602, 23.17], [1.778, 2.353, 23.172], [0.028, 8.898, 23.547], [8.497, 7.604, 19.642], [3.386, 2.184, 19.93], [7.409, 2.311, 19.245], [8.778, 0.877, 21.781], [5.262, 5.83, 19.13], [5.277, 8.851, 21.585], [5.251, 9.451, 19.135], [0.284, 7.488, 19.75], [5.279, 6.128, 21.779], [0.036, 10.289, 20.007], [7.026, 8.899, 23.544], [2.284, 7.094, 15.209], [7.028, 3.65, 23.546], [3.557, 5.232, 20.0], [0.025, 3.649, 23.543], [0.028, 5.017, 22.069], [8.779, 7.602, 23.172], [8.779, 6.129, 21.782], [3.858, 5.13, 14.676], [8.816, 0.601, 19.22], [10.196, 4.24, 14.968], [2.889, 7.749, 16.914], [4.491, 6.105, 17.272], [2.142, 1.456, 14.195], [8.71, 0.974, 17.244], [3.969, 4.235, 16.607], [9.328, 8.218, 13.873], [1.717, 1.092, 18.008], [4.292, 9.25, 17.354], [7.791, 1.92, 11.384], [6.437, 6.33, 14.616], [8.809, 4.048, 19.248], [3.608, 2.28, 15.589], [6.482, 0.839, 14.514], [3.458, 0.635, 17.018], [2.258, 10.423, 15.605], [3.502, 9.984, 19.961], [5.734, 3.572, 12.773], [5.33, 0.99, 18.205]]}, "structure_after_r2SCAN": {"cell_angstrom": [10.5, 10.5, 29.0], "elements": "O O O O O O Si O Si Si Si O O O O O Si Si Si O O O O O O Si Si Si O O O Si O O O O Si O O O O Si O O O O Si Si O O Si Si O O Si O O O O O Si Si Si Si O O O Si O O O Si O O Hf O O Hf Hf Hf O O O Hf O O O O Hf O O O Hf O O Hf O O O O Hf O Hf O O Hf O O O O O O Hf Hf Hf O Hf Hf O O O Hf Hf O Hf O O O Hf O Hf O O O O O O O O Hf Hf O O Hf Ba Sc O Sc O Sc Sc O O O Ba Sc O O Sc O O O O", "tags": "0100011001001011101011011001110111101000011011110111000011000001101010102222111211211221221221212221112212222111221111111222111212112121212222111111111111111111111", "positions_angstrom": [[2.609, 7.785, 8.439], [3.519, 4.719, 11.69], [5.663, 5.964, 8.656], [4.306, 8.141, 6.491], [8.296, 1.01, 6.328], [5.798, 6.03, 11.692], [8.179, 0.416, 11.274], [8.242, 5.737, 7.651], [5.286, 4.387, 8.59], [8.649, 3.363, 11.421], [10.488, 8.053, 6.605], [6.395, 3.799, 7.581], [1.786, 2.89, 12.652], [2.153, 3.563, 5.871], [5.322, 3.808, 10.088], [1.315, 9.83, 9.439], [1.976, 4.289, 11.922], [8.825, 5.439, 6.165], [1.297, 8.23, 9.236], [3.838, 4.085, 7.928], [4.762, 0.637, 10.587], [1.468, 5.391, 13.049], [0.274, 1.742, 6.161], [7.144, 10.163, 10.264], [7.051, 8.735, 14.595], [6.728, 1.001, 6.658], [0.624, 3.317, 6.405], [2.672, 6.218, 13.825], [7.686, 6.998, 9.942], [9.749, 0.24, 10.892], [6.477, 1.127, 8.286], [5.824, 0.17, 9.436], [9.327, 3.595, 12.816], [5.411, 9.703, 12.729], [3.865, 1.198, 13.007], [6.797, 8.0, 7.675], [0.533, 3.335, 9.532], [1.538, 8.068, 6.087], [9.853, 0.628, 8.355], [2.889, 5.972, 6.416], [6.051, 10.086, 6.234], [1.913, 8.312, 12.115], [1.177, 1.856, 9.793], [4.785, 4.361, 5.511], [0.586, 8.579, 12.974], [1.291, 4.417, 10.463], [4.203, 10.492, 11.97], [0.276, 0.521, 9.654], [9.567, 6.902, 5.867], [9.521, 3.21, 10.043], [6.678, 10.0, 13.726], [7.42, 6.206, 11.328], [9.976, 4.324, 5.835], [4.895, 9.647, 8.556], [7.15, 6.618, 8.468], [6.222, 2.207, 5.674], [3.102, 7.34, 12.724], [1.401, 7.625, 10.718], [7.487, 4.775, 5.402], [0.604, 3.731, 7.959], [3.409, 4.463, 6.394], [5.507, 8.925, 7.237], [6.265, 3.812, 5.96], [5.1, 4.55, 11.514], [2.796, 9.698, 11.857], [0.049, 7.833, 8.257], [7.748, 4.656, 11.04], [2.859, 7.511, 6.856], [8.113, 6.924, 12.568], [9.984, 9.557, 6.256], [8.03, 10.19, 12.759], [9.77, 0.587, 6.748], [8.481, 3.6, 21.289], [1.488, 8.851, 21.296], [6.731, 10.265, 21.774], [3.231, 1.205, 23.303], [5.736, 3.435, 15.698], [1.368, 5.916, 18.892], [1.27, 2.71, 19.073], [4.983, 2.352, 22.877], [9.132, 6.758, 15.156], [4.927, 3.908, 18.159], [3.237, 8.896, 23.254], [1.359, 9.088, 19.205], [2.688, 7.543, 18.809], [1.484, 6.129, 21.486], [6.734, 6.456, 23.298], [6.713, 10.318, 19.675], [6.733, 5.015, 21.773], [1.484, 3.601, 21.292], [-0.098, 4.711, 19.641], [4.986, 3.598, 21.29], [3.232, 10.264, 21.777], [8.599, 6.281, 17.986], [8.483, 8.849, 21.292], [5.051, 2.422, 14.102], [-0.266, 6.456, 23.3], [4.982, 0.878, 21.488], [6.733, 1.206, 23.299], [0.857, 6.374, 17.068], [7.058, 2.255, 16.783], [1.904, 4.024, 17.739], [8.482, 2.353, 22.874], [3.234, 3.647, 23.248], [9.758, 2.272, 19.08], [1.485, 7.6, 22.878], [1.484, 0.879, 21.488], [-0.268, 1.207, 23.301], [3.235, 6.454, 23.299], [9.693, 9.246, 15.445], [0.217, 1.726, 14.887], [8.277, 3.708, 16.892], [-0.267, 10.266, 21.777], [3.234, 5.015, 21.772], [9.778, 7.636, 16.804], [8.576, 8.953, 18.176], [5.0, 2.408, 19.41], [0.158, 0.294, 16.173], [6.784, 5.177, 19.674], [0.964, 8.985, 17.249], [6.014, 7.679, 18.952], [4.984, 7.601, 22.874], [1.483, 2.352, 22.876], [-0.268, 8.897, 23.252], [8.127, 7.498, 19.38], [3.124, 2.176, 19.613], [7.156, 2.32, 18.832], [8.483, 0.876, 21.486], [4.932, 5.862, 18.915], [4.982, 8.85, 21.289], [4.985, 9.474, 18.844], [0.028, 7.488, 19.41], [4.984, 6.127, 21.484], [-0.222, 10.284, 19.724], [6.731, 8.898, 23.249], [2.092, 7.093, 15.015], [6.733, 3.649, 23.25], [3.224, 5.223, 19.741], [-0.27, 3.648, 23.247], [-0.267, 5.016, 21.774], [8.484, 7.601, 22.877], [8.484, 6.128, 21.486], [3.73, 5.155, 14.502], [8.562, 0.572, 18.964], [10.274, 4.34, 14.913], [2.708, 7.748, 16.693], [4.227, 6.162, 17.054], [1.926, 1.421, 13.909], [8.591, 0.889, 16.982], [3.755, 4.249, 16.398], [9.218, 8.256, 13.719], [1.431, 1.109, 17.74], [4.051, 9.277, 17.084], [7.753, 1.965, 11.405], [6.451, 6.243, 14.591], [8.532, 4.037, 18.894], [3.361, 2.329, 15.389], [6.364, 0.94, 14.552], [3.207, 0.685, 16.767], [2.063, 10.45, 15.348], [3.237, 10.01, 19.667], [5.666, 3.647, 12.738], [5.08, 1.028, 17.868]]}, "run_times": ["melt and quench of 2 cells with the learned potential PET-MAD, 64 runs (163 atoms): 2,089 to 5,390 s each on 4 vCPUs (AMD EPYC, Intel Xeon).", "r²SCAN relaxation, 128 runs (163 atoms): 116 to 1,160 s each on 16 vCPUs (AMD EPYC, Intel Xeon).", "HSE06 single point, 4 runs (163 atoms): 442 to 1,558 s each on 16 vCPUs (AMD EPYC, Intel Xeon)."]}